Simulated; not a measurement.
{"series": "Loss of NMe2 from MMe(NMe2)3 as a radical, in the gas", "what_changes": "the central atom, M", "about": "These values are gathered from the members' own records, and the series may have further members that aren't given here. A pair of members is compared in the methods that have both. The methods disagree on it if two put it in opposite orders, each by more than any stated margin, and it's otherwise too close to tell if one is within that margin. Signs are counted likewise. A percentage is null where the mean size is within the margin. Agreement between methods doesn't show that they're right.", "quantities": [{"quantity": "the reaction's enthalpy at 298 K, in kJ/mol", "methods_and_checks": [{"for": ["TiMe(NMe2)3", "ZrMe(NMe2)3"], "about": "Single points, in Gaussian bases, on PBE0-D3(BJ) structures, with shared vibrational and spin–orbit terms. CCSD(T) is in a triple-zeta basis, with MP2's correction to quadruple zeta. A member may never have been made. The check that follows covers only the members that are marked as within it. On 30 measured transition metals' bond enthalpies (nearly all to F, Cl or methyl, and none of them to Zr or Hf), ωB97M-V is off by a mean of 18 kJ/mol (4.8%), and passes the marks that were set beforehand."}, {"for": ["SiMe(NMe2)3", "GeMe(NMe2)3", "SnMe(NMe2)3"], "about": "Single points, in Gaussian bases, on PBE0-D3(BJ) structures, with shared vibrational and spin–orbit terms. CCSD(T) is in a triple-zeta basis, with MP2's correction to quadruple zeta. A member may never have been made. The check that follows covers only the members that are marked as within it. On 36 measured main-group bond enthalpies (nearly all to H, halogens or alkyls, and none of them to Ga or In), ωB97M-V is off by a mean of 10 kJ/mol (3.1%), and passes the marks that were set beforehand."}], "members": [{"member": "TiMe(NMe2)3", "note": "ωB97M-V's reaction energy is 34 kJ/mol below CCSD(T)'s 374 (both electronic), so the main value is unsure.", "ωB97M-V": 327.9, "PBE0-D3(BJ)": 325.3, "r²SCAN-D4": 334.3, "ωB97M(2)": 353.7, "CCSD(T)": 362.1}, {"member": "ZrMe(NMe2)3", "ωB97M-V": 380.0, "PBE0-D3(BJ)": 361.6, "r²SCAN-D4": 350.9, "ωB97M(2)": 384.5, "CCSD(T)": 385.4}, {"member": "SiMe(NMe2)3", "ωB97M-V": 416.4, "PBE0-D3(BJ)": 385.3, "r²SCAN-D4": 369.1, "ωB97M(2)": 415.4, "CCSD(T)": 411.8}, {"member": "GeMe(NMe2)3", "ωB97M-V": 309.5, "PBE0-D3(BJ)": 291.6, "r²SCAN-D4": 269.5, "ωB97M(2)": 319.1, "CCSD(T)": 320.0}, {"member": "SnMe(NMe2)3", "ωB97M-V": 249.9, "PBE0-D3(BJ)": 228.5, "r²SCAN-D4": 202.7, "ωB97M(2)": 257.3, "CCSD(T)": 256.1}], "agreement": {"margin": 4.0, "all methods": {"on_each_member's_sign": {"agree": 5, "disagree": 0}, "on_each_pair's_order": {"agree": 10, "disagree": 0}}, "PBE0-D3(BJ) against ωB97M-V": {"on_each_member's_sign": {"agree": 5, "disagree": 0}, "on_each_pair's_order": {"agree": 10, "disagree": 0}, "mean_difference": -18.3, "mean_absolute_difference_as_percent_of_the_mean_size": 5.4, "mean_absolute_difference_in_changes_between_members_as_percent_of_their_mean_size": 15.0}, "r²SCAN-D4 against ωB97M-V": {"on_each_member's_sign": {"agree": 5, "disagree": 0}, "on_each_pair's_order": {"agree": 10, "disagree": 0}, "mean_difference": -31.4, "mean_absolute_difference_as_percent_of_the_mean_size": 10.1, "mean_absolute_difference_in_changes_between_members_as_percent_of_their_mean_size": 31.1}, "ωB97M(2) against ωB97M-V": {"on_each_member's_sign": {"agree": 5, "disagree": 0}, "on_each_pair's_order": {"agree": 10, "disagree": 0}, "mean_difference": 9.26, "mean_absolute_difference_as_percent_of_the_mean_size": 2.9, "mean_absolute_difference_in_changes_between_members_as_percent_of_their_mean_size": 14.5}, "CCSD(T) against ωB97M-V": {"on_each_member's_sign": {"agree": 5, "disagree": 0}, "on_each_pair's_order": {"agree": 10, "disagree": 0}, "mean_difference": 10.3, "mean_absolute_difference_as_percent_of_the_mean_size": 3.6, "mean_absolute_difference_in_changes_between_members_as_percent_of_their_mean_size": 20.5}}}, {"quantity": "the length of the bond that breaks, in Å", "methods_and_checks": ["Relaxed in PBE0-D3(BJ), in the DFT code. On 33 measured gas-phase bond lengths, PBE0-D3(BJ) is off by a mean of 0.009 Å (0.5%), and passes the marks that were set beforehand."], "members": [{"member": "TiMe(NMe2)3", "PBE0-D3(BJ)": 1.887}, {"member": "ZrMe(NMe2)3", "PBE0-D3(BJ)": 2.035}, {"member": "SiMe(NMe2)3", "PBE0-D3(BJ)": 1.723}, {"member": "GeMe(NMe2)3", "PBE0-D3(BJ)": 1.837}, {"member": "SnMe(NMe2)3", "PBE0-D3(BJ)": 2.029}]}]}